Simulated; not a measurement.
{"formula": "CsBi(SO4)2", "space_group": "R-3", "property": "electric field gradients and quadrupole couplings", "method": {"name": "r²SCAN", "program": "dft", "known_error": "In our tests on 74 crystals, 83 quadrupole couplings of various elements lay typically 10% from the measured ones, and within 25% four times in five, though small ones can be far off."}, "notes": ["The gradients are for atoms at rest. Vzz is the tensor's principal value of largest size. A coupling is the size of eQVzz/h, for the isotope's tabulated quadrupole moment Q (Stone, IAEA, INDC(NDS)-0833, 2021, and for Bi arXiv:2503.19488). A site's number counts its element's sites in the structure's order. The gradients are calculated with harder PAW data than usual, which can change the gradients at elements other than Bi by about a tenth.", "Spin–orbit coupling is left out, which can move the gradients at and beside Bi. In our tests it moved some heavy elements' by next to nothing, and Bi's in Bi₂Se₃ by over half.", "The remaining notes are on the crystal's structure and ground state.", "With spin–orbit coupling a gap in r²SCAN is usually too narrow, so it needn't be nearer the real one than the gap without."], "caution": "The crystal's structure or ground state is in some doubt; see the notes after the results.", "structure": {"cell": {"a": 5.167, "c": 26.391}, "sites": [["Cs", "3a", 0, 0, 0], ["Bi", "3b", 0, 0, 0.5], ["S", "6c", 0, 0, 0.2393], ["O", "6c", 0, 0, 0.2942], ["O", "18f", 0, 0.2713, 0.2196]], "relaxed_in": "r²SCAN", "starting_structure": "a calculated one from the Alexandria database"}, "values": {"sites": {"Cs": {"Vzz_1e21_V_per_m2": 6.25, "asymmetry": 0.0, "isotope": "133Cs", "quadrupole_coupling_size_MHz": 0.518, "highest_NQR_line_MHz": 0.111}, "Bi": {"Vzz_1e21_V_per_m2": -1.88, "asymmetry": 0.0, "Vzz_axis": "along c", "isotope": "209Bi", "quadrupole_coupling_size_MHz": 19.2, "highest_NQR_line_MHz": 3.2}, "S": {"Vzz_1e21_V_per_m2": -2.95, "asymmetry": 0.0, "isotope": "33S", "quadrupole_coupling_size_MHz": 4.96, "highest_NQR_line_MHz": 2.48}, "O1": {"Vzz_1e21_V_per_m2": 12.6, "asymmetry": 0.0, "isotope": "17O", "quadrupole_coupling_size_MHz": 7.8, "highest_NQR_line_MHz": 2.34}, "O2": {"Vzz_1e21_V_per_m2": 13.9, "asymmetry": 0.21, "isotope": "17O", "quadrupole_coupling_size_MHz": 8.6, "highest_NQR_line_MHz": 2.56}}}, "ground_state": {"method": "r²SCAN", "program": "dft", "energy_above_hull_meV_per_atom": 23, "magnetic_order": "none"}, "notes_on_the_results": {"notes": ["By Löwdin's projections, Bi's p orbital along the axis of Vzz holds 0.45 electrons, and the two across it 0.43 each on average. These counts move charge from anions to cations, so they compare only between sites with like neighbours, and to about 0.03 electron. In our tests an imbalance of under 0.2 electron followed the gradient poorly.", "The remaining notes are on the crystal's structure and ground state.", "The crystal lies 23 meV per atom above another structure of this formula, one built by analogy with a form of TlBiS₂O₈, in space group C2/c.", "Without spin–orbit coupling, a wide gap in r²SCAN of an oxide of Bi is typically within about 10% of the measured edge of absorption."]}, "run_times": {"this_property": ["r²SCAN single point with electric field gradients (12 atoms, 196 k-points, 800 eV cutoff): 21 s on 4 vCPUs (Intel Xeon).", "r²SCAN single point (12 atoms, 196 k-points): 13 s on 4 vCPUs (Intel Xeon).", "Together these used 2.3 vCPU-minutes."]}}